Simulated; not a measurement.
{"formula": "Mg2Mo3O8", "space_group": "P6_3mc", "property": "point defect", "of": {"defect": "Li on Mg's site", "site": ["Mg", "2b", "1/3", "2/3", 0]}, "method": {"name": "r²SCAN supercell at one k-point, searched from several starting structures in PBEsol, corrected for its size, and set against HSE06's band edges", "program": "VASP 6.6.1, with our DFT code for the band edges and the permittivity, and pydefect 0.10.1 for the correction", "known_error": "Twenty-four acceptors' levels were 0.26 eV from measured ones on average, and mostly too deep, and localised holes were up to 0.8 eV too deep; formation energies were 0.5 eV off for Schottky and Frenkel pairs, nearly all in halides, and a like calculation of neutral oxygen vacancies was 0.8 eV off."}, "notes": ["Each charge's spin was chosen at a k-point that splits degenerate levels, and in PBEsol unless another came close there, so a higher one may be the true one. This Li has no valence electron left to give once the defect's charge is −1, so at +3 the further holes are on the host's atoms. Only the nearest neighbours are listed, so longer bonds may be left out.", "The remaining notes are on the crystal's structure and ground state.", "A real form can lie above another if it is made at high pressure or temperature. DFT can also misrank two forms, as r²SCAN puts rutile above anatase, and hcp Co above bcc."], "caution": "The crystal's structure or ground state is in some doubt; see the notes after the results.", "structure": {"cell": {"a": 5.752, "c": 10.338}, "sites": [["Mg", "2b", "1/3", "2/3", 0], ["Mg", "2b", "1/3", "2/3", 0.3947], ["Mo", "6c", 0.1826, 0.8174, 0.6799], ["O", "2a", 0, 0, 0.0836], ["O", "2b", "1/3", "2/3", 0.8172], ["O", "6c", 0.1688, 0.8312, 0.2729], ["O", "6c", 0.4836, 0.5164, 0.5492]], "relaxed_in": "r²SCAN", "starting_structure": "a calculated one from the Materials Project"}, "values": {"host_band_gap_eV": 1.9, "stable_charges": null, "transition_levels": [{"charges": "0/-1", "above_valence_band_eV": null, "below_conduction_band_eV": null}], "formation_energy_with_fermi_level_at_valence_band_top_eV": {"0": null, "-1": 1.52}, "formation_energy_with_fermi_level_in_mid_gap_eV": 0.57, "growth_for_these_energies": {"favours_the_defect": "most", "chemical_potentials_from_elements_at_0_K_eV": {"Li": -2.14, "Mg": -3.12}, "in_equilibrium_with": ["solid MgO from the Materials Project", "solid MoO₂ from the Materials Project", "solid Li₂MoO₄ from the Materials Project"]}, "unpaired_electrons": {"0": 1, "-1": 0}}, "ground_state": {"method": "r²SCAN", "program": "our DFT code", "energy_above_hull_meV_per_atom": 59, "magnetic_order": "none"}, "notes_on_the_results": {"notes": ["Charges from +3 to −1 were calculated, in a supercell of 78 atoms whose images lie 10.0 Å apart. There, at one mean-value k-point, away from Γ, VASP relaxed 16 defect structures with PBEsol, and then, with r²SCAN, the best at each charge that the defect held. A relaxation stops, often at its first step in the second functional, once it is predicted to gain under 4 meV more in the first or 8 meV in the second, and that gain is counted. One that runs out of steps may have up to 50 meV left. The size correction (after Kumagai and Oba) uses a static permittivity of 7 to 21 by axis. Of two sites it is on the one that is lowest at a charge of −1, by 0.51 eV in PBEsol. Its other charges were started only there, and on another site its levels may differ.", "Aligned by the mean electrostatic potential, HSE06's valence-band top lies 0.53 eV below r²SCAN's, and its conduction-band bottom 0.33 eV above r²SCAN's, whose gap is 1.05 eV with the supercell's settings. Unless it is said below, a deep level stays put while those edges move, so its depth changes by that edge's shift.", "At a charge of −1, it has 4 O at 1.84 to 1.88 Å, where Mg had 4 O at 1.89 Å. At a charge of +1, with two unpaired electrons and 76% of the atoms' spin on four Mo, it has 4 O at 1.84 to 1.88 Å, where Mg had 4 O at 1.89 Å. At a charge of +3, it has 4 O at 1.87 Å, where Mg had 4 O at 1.89 Å.", "These energies put the crystal 2 meV per atom above its competing phases of other formulas, which is within the functional's error, so it is taken as level with them, which narrows the chemical potentials' range or fixes them.", "The following capture's numbers are only for information, and aren't settled, since the energy of one of its two charges isn't. At a charge of 0 the defect can capture an electron from the conduction-band bottom, which frees 1.27 eV. The atoms then move, by 1.3 amu^½ Å in mass-weighted distance, and give 0.53 eV to phonons, so the emission peaks at 0.74 eV. Of that relaxation, 0.17 eV is the correction for the cell's size, mostly for the ions' polarisation beyond it. The motion and its forces are only those within the cell. By the forces that set off that motion, the phonons' mean energy is 66 meV, and so the Huang–Rhys factor is 8.1. That makes the band 0.44 eV wide at half its height in the cold, and 0.47 eV at 300 K. The two states' parabolas cross 0.26 eV up, which is the classical barrier to capture without light. Any error in HSE06's gap passes into these energies. This capture is at the level (0/−1), 0.63 eV above the valence-band top and 1.27 eV below the conduction-band bottom. That isn't among the levels above, since the state at a charge of 0 misses being stable by 0.12 eV where it comes nearest. In that state the hole traps itself. 36% of its orbital is on one Mo, with 35% in all on two more Mo nearby. The first Mo's 6 bonds to O, of 1.99 to 2.08 Å, change by between −0.07 and +0.02 Å.", "At a charge of +3, but for the move of the valence-band top to HSE06's, holes are bound hardly more deeply than in the perfect crystal, if at all, and may lie on the host. So that charge isn't counted. At a charge of +1, but for the move of the valence-band top to HSE06's, holes are bound hardly more deeply than in the perfect crystal, if at all, and may lie on the host. So that charge isn't counted. The charge 0 misses being stable by 0.12 eV. But its hole is taken to move with the valence-band top from r²SCAN to HSE06, which adds 0.53 eV, while those at +1 aren't, in much the same structure. So it may be stable, and its energy and levels aren't settled. Whether a charge more positive than 0 is stable isn't known, since that turns on an energy that this method can't give.", "These numbers aren't settled, and are only for information. The charges that came out stable are +3, +1 and −1. With the Fermi level at the valence-band top, the formation energy came out at −1.24 eV at a charge of +3, −0.53 eV at +2, 0.00 eV at +1 and 0.88 eV at 0. A localised carrier's energy is from an orbital of the distorted cell without it, and moves with its band edge from r²SCAN to HSE06. Counted from the valence-band top, the runs put the level (+3/+1) at 0.62 eV and the level (+1/−1) at 0.76 eV.", "O₂ is taken as no richer than at 1000 K and 1 bar, and all else is at 0 K. With the Fermi level less than 0.39 eV below the conduction-band bottom its energy is below zero, so it would form until it had pushed the Fermi level back.", "The remaining notes are on the crystal's structure and ground state.", "The crystal lies 59 meV per atom above another structure of this formula, one from our own calculations in space group P6_3mc too but with its atoms arranged differently.", "At its size, the gap in r²SCAN is typically 20 to 40% too narrow, by our tests, and can be under half the real one."]}, "run_times": {"this_property": ["Our DFT code, r²SCAN single point (26 atoms, 48 k-points): 7 s on 4 vCPUs (AMD EPYC).", "Our DFT code, HSE06 single point with band energies (26 atoms, 75 k-points, bands at 2 k-points): 2.0 min on 16 vCPUs (AMD EPYC).", "Our DFT code, r²SCAN single point with band energies (26 atoms, 75 k-points, bands at 4 k-points): 11 s on 4 vCPUs (AMD EPYC).", "Our DFT code, r²SCAN DFPT Γ-point phonons, permittivity and Born charges with their ground state (26 atoms, 108 k-points, further k-points of its own for the field's response): 1.9 min on 16 vCPUs (AMD EPYC).", "pydefect, finite-size charge corrections, 24 runs: 2 to 5 s each on 4 vCPUs (AMD EPYC), summing to 67 s.", "Its runs, timed or not, include those on the perfect crystal, and any on an element, but not those behind its hull of competing phases."]}}